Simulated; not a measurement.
{"material": "monolayer α-In₂Se₃ (tetrahedral In down) on VTe₂", "family": "contacts to monolayer semiconductors", "design": {"channel": "tetra-down-In2Se3", "contact": "VTe2", "face": null}, "system": "monolayer α-In₂Se₃ (tetrahedral In down) on VTe₂", "channel": "α-In₂Se₃ (tetrahedral In down)", "contact": "VTe₂", "contact_structure": "1T", "contact_face": "(0001)", "method": "One unstrained sheet on a slab of the contact, relaxed in r²SCAN+rVV10 by our DFT code, with 0.1 eV of Gaussian smearing, from a structure that the learned potential PET-MAD had chosen and relaxed. The free sheet's HSE06 band edges, with spin–orbit shifts from r²SCAN in VASP, are placed by the electrostatic potential at the sheet's innermost atoms. The values are the cells' weighted mean.", "check_against_measurements": {"summary": "Against published spectra of 18 monolayers on clean conductors (such as those of Bruix et al.), hole barriers were 0.20 eV off (root mean square, and 0.64 at worst), and the change from one channel to another 0.13 eV off, while three monolayer transistors' electron barriers (Xing et al. and Liu et al.) were 0.16 to 0.63 eV under the calculated ones. The change from one contact to another is much less sure: in those spectra it was 0.23 eV off, no better than predicting no change (0.20), and in devices, mostly of thicker flakes that were calculated as one sheet, it was 0.34 eV off against 0.42, a gain that rests on one laboratory's series, with only 5 of 14 large calculated changes measured at half their size or more. One more measured contact gave no result, as its relaxation didn't settle. A later comparison, with one spectrum each of MoSSe, WSSe, PtTe₂, phosphorene, arsenene and PbI₂ (such as that of Sakano et al.), was worse: their hole barriers were 0.38 eV off (0.73 for phosphorene), and a change of channel 0.41 eV, against 0.73 for predicting none. Beyond those, only the dichalcogenides of Mo and W, PtSe₂, InSe and GaSe were compared. The other properties, the metallic compounds and most of the other contacts weren't.", "properties": {"electron barrier": {"bar": "missed, with an error of 0.23 eV in a change of contact in spectra, against 0.20 for predicting no change, though it met the bar in devices and, over all the spectra, for a change of channel", "least_change_taken_as_resolved": "0.45 eV"}, "hole barrier": {"bar": "missed, with an error of 0.23 eV in a change of contact in spectra, against 0.20 for predicting no change, though it met the bar in devices and, over all the spectra, for a change of channel", "least_change_taken_as_resolved": "0.45 eV"}}, "failed": {"a barrier's change between two contacts, against spectra": "an error in a change of 0.23 eV, against a bar of 0.40 and 0.20 for predicting no change, though it beat that against devices"}}, "limits": "This is an ideal, clean and static contact to an undoped sheet, unlike a metal that is evaporated straight onto one. The free sheet's edges are moved rigidly, which leaves out the contact's screening of the gap and the mixing of their states. Barriers read from transistors can be far lower. Only pure Fe, Co and Ni have spin, and no charge density wave is looked for, though a contact's free top layer can relax into one. The sheet can shift one thin slab's work function by up to about 0.3 eV.", "notes": ["its edges are moved with the potential at its middle, so once carriers enter a band that lies on one side, the barriers can be off by about 0.3 eV"], "definitions": "The electron barrier is the sheet's conduction edge less the Fermi level, and the hole barrier the Fermi level less its valence edge. The spacing is between the two facing planes of atoms. The work of separation parts the two without letting either relax.", "free_sheet": {"structure": "α", "lattice_A": [4.028, 4.028], "ionisation_energy_eV": 5.498, "electron_affinity_eV": 3.96}, "values": {"electron_barrier_eV": 0.865, "hole_barrier_eV": 0.673, "work_function_of_slab_underside_eV": 4.827, "vacuum_level_change_on_adding_sheet_eV": 1.367, "rigid_work_of_separation_J_per_m2": 0.239, "spacing_between_outer_planes_A": 3.631}, "cells": [{"contact_thickness": "2 layers", "contact_strains": [-0.0101, -0.0101], "area_A2": 98.35, "weight": 0.537, "values": {"electron_barrier_eV": 0.834, "hole_barrier_eV": 0.704, "work_function_of_slab_underside_eV": 4.792, "vacuum_level_change_on_adding_sheet_eV": 1.372, "rigid_work_of_separation_J_per_m2": 0.238, "spacing_between_outer_planes_A": 3.652}, "largest_force_eV_per_A": 0.018, "structure_from_learned_potential": {"cell_A": [[-2.014, 10.465, 0.0], [-8.056, -6.976, 0.0], [0.0, 0.0, 34.868]], "symbols": ["Se", "In", "Se", "In", "Se", "Se", "In", "Se", "In", "Se", "Se", "In", "Se", "In", "Se", "Se", "In", "Se", "In", "Se", "Se", "In", "Se", "In", "Se", "Se", "In", "Se", "In", "Se", "Se", "In", "Se", "In", "Se", "Te", "Te", "Te", "Te", "Te", "Te", "Te", "Te", "Te", "V", "V", "V", "V", "V", "V", "V", "V", "V", "Te", "Te", "Te", "Te", "Te", "Te", "Te", "Te", "Te", "Te", "Te", "Te", "Te", "Te", "Te", "Te", "Te", "Te", "V", "V", "V", "V", "V", "V", "V", "V", "V", "Te", "Te", "Te", "Te", "Te", "Te", "Te", "Te", "Te"], "positions_A": [[-10.548, 1.035, 21.129], [-10.543, 3.353, 22.379], [-10.525, 3.353, 24.882], [-8.519, 2.188, 26.599], [-10.542, 1.016, 27.868], [-12.536, 4.522, 21.128], [-12.558, 6.848, 22.359], [-12.544, 6.845, 24.864], [-10.533, 5.677, 26.551], [-12.55, 4.514, 27.852], [-8.532, 4.504, 21.119], [-8.532, 6.845, 22.326], [-8.52, 6.844, 24.836], [-6.506, 5.678, 26.535], [-8.515, 4.53, 27.865], [-10.554, 8.022, 21.112], [-10.547, 10.332, 22.364], [-10.535, 10.343, 24.868], [-8.518, 9.163, 26.528], [-10.526, 8.004, 27.847], [-4.514, 4.506, 21.134], [-4.516, 6.844, 22.347], [-4.494, 6.848, 24.853], [-2.475, 5.675, 26.546], [-4.492, 4.516, 27.845], [-6.516, 8.003, 21.086], [-6.51, 10.325, 22.337], [-6.501, 10.33, 24.845], [-4.492, 9.164, 26.552], [-6.51, 8.001, 27.844], [-8.53, 11.488, 21.121], [-8.537, 13.81, 22.369], [-8.53, 13.813, 24.873], [-6.505, 12.653, 26.544], [-8.505, 11.478, 27.86], [-1.352, 6.956, 17.463], [-4.028, 4.638, 17.438], [-0.695, 3.464, 17.452], [-6.721, 2.329, 17.458], [-3.381, 1.163, 17.448], [-0.02, -0.011, 17.468], [-6.06, -1.171, 17.474], [-4.705, 8.128, 17.47], [-7.39, 5.804, 17.471], [-2.022, 5.023, 15.724], [-4.714, 2.701, 15.719], [-1.357, 1.53, 15.732], [-7.396, 0.377, 15.75], [-4.042, -0.791, 15.752], [-2.693, 8.51, 15.75], [-6.726, -3.116, 15.754], [-5.382, 6.189, 15.743], [-8.072, 3.866, 15.749], [-8.058, -1.562, 14.031], [-2.694, 3.085, 14.011], [-7.394, -5.05, 14.032], [-5.385, 0.758, 14.028], [-2.028, -0.408, 14.032], [-8.737, 1.928, 14.035], [-4.712, -2.724, 14.039], [-3.366, 6.581, 14.025], [-6.059, 4.258, 14.024], [-1.343, 6.976, 10.435], [-4.028, 4.651, 10.435], [-0.671, 3.488, 10.435], [-6.713, 2.326, 10.435], [-3.356, 1.163, 10.435], [0.0, 0.0, 10.435], [-6.042, -1.163, 10.435], [-4.699, 8.139, 10.435], [-7.384, 5.814, 10.435], [-2.014, 5.038, 8.719], [-4.699, 2.713, 8.719], [-1.343, 1.55, 8.719], [-7.384, 0.388, 8.719], [-4.028, -0.775, 8.719], [-2.685, 8.527, 8.719], [-6.713, -3.101, 8.719], [-5.37, 6.201, 8.719], [-8.056, 3.876, 8.719], [-8.056, -1.55, 7.0], [-2.685, 3.101, 7.0], [-7.384, -5.038, 7.0], [-5.37, 0.775, 7.0], [-2.014, -0.388, 7.0], [-8.727, 1.938, 7.0], [-4.699, -2.713, 7.0], [-3.356, 6.589, 7.0], [-6.042, 4.263, 7.0]]}, "structure_after_dft": {"cell_A": [[-2.014, 10.465, 0.0], [-8.056, -6.976, 0.0], [0.0, 0.0, 34.868]], "symbols": ["Se", "In", "Se", "In", "Se", "Se", "In", "Se", "In", "Se", "Se", "In", "Se", "In", "Se", "Se", "In", "Se", "In", "Se", "Se", "In", "Se", "In", "Se", "Se", "In", "Se", "In", "Se", "Se", "In", "Se", "In", "Se", "Te", "Te", "Te", "Te", "Te", "Te", "Te", "Te", "Te", "V", "V", "V", "V", "V", "V", "V", "V", "V", "Te", "Te", "Te", "Te", "Te", "Te", "Te", "Te", "Te", "Te", "Te", "Te", "Te", "Te", "Te", "Te", "Te", "Te", "V", "V", "V", "V", "V", "V", "V", "V", "V", "Te", "Te", "Te", "Te", "Te", "Te", "Te", "Te", "Te"], "positions_A": [[-10.517, 1.061, 21.055], [-10.503, 3.378, 22.309], [-10.518, 3.368, 24.816], [-8.509, 2.21, 26.506], [-10.526, 1.043, 27.808], [-12.508, 4.546, 21.067], [-12.521, 6.872, 22.307], [-12.532, 6.862, 24.813], [-10.523, 5.697, 26.489], [-12.539, 4.535, 27.8], [-8.501, 4.537, 21.046], [-8.496, 6.871, 22.281], [-8.51, 6.86, 24.791], [-6.496, 5.699, 26.483], [-8.507, 4.542, 27.805], [-10.516, 8.047, 21.055], [-10.516, 10.364, 22.302], [-10.526, 10.355, 24.809], [-8.509, 9.186, 26.475], [-10.517, 8.024, 27.798], [-4.479, 4.539, 21.083], [-4.477, 6.878, 22.298], [-4.479, 6.863, 24.805], [-2.466, 5.696, 26.49], [-4.483, 4.535, 27.798], [-6.484, 8.03, 21.032], [-6.482, 10.352, 22.286], [-6.49, 10.346, 24.796], [-4.481, 9.184, 26.491], [-6.499, 8.024, 27.795], [-8.498, 11.514, 21.053], [-8.51, 13.838, 22.305], [-8.516, 13.834, 24.812], [-6.495, 12.674, 26.484], [-8.503, 11.506, 27.801], [-1.331, 6.971, 17.413], [-4.017, 4.653, 17.363], [-0.673, 3.47, 17.388], [-6.718, 2.341, 17.403], [-3.371, 1.162, 17.384], [-0.005, -0.007, 17.423], [-6.045, -1.162, 17.425], [-4.689, 8.138, 17.418], [-7.38, 5.817, 17.418], [-1.98, 5.047, 15.662], [-4.72, 2.71, 15.658], [-1.336, 1.521, 15.666], [-7.378, 0.386, 15.678], [-4.04, -0.798, 15.68], [-2.675, 8.525, 15.676], [-6.698, -3.098, 15.681], [-5.382, 6.226, 15.672], [-8.072, 3.888, 15.675], [-8.039, -1.55, 13.964], [-2.682, 3.096, 13.976], [-7.384, -5.035, 13.969], [-5.372, 0.766, 13.968], [-2.019, -0.401, 13.972], [-8.723, 1.939, 13.976], [-4.702, -2.712, 13.958], [-3.352, 6.591, 13.974], [-6.05, 4.274, 13.971], [-1.343, 6.976, 10.604], [-4.028, 4.651, 10.604], [-0.671, 3.488, 10.604], [-6.713, 2.326, 10.604], [-3.356, 1.163, 10.604], [0.0, 0.0, 10.604], [-6.042, -1.163, 10.604], [-4.699, 8.139, 10.604], [-7.384, 5.814, 10.604], [-2.014, 5.038, 8.902], [-4.699, 2.713, 8.902], [-1.343, 1.55, 8.902], [-7.384, 0.388, 8.902], [-4.028, -0.775, 8.902], [-2.685, 8.527, 8.902], [-6.713, -3.101, 8.902], [-5.37, 6.201, 8.902], [-8.056, 3.876, 8.902], [-8.056, -1.55, 7.169], [-2.685, 3.101, 7.169], [-7.384, -5.038, 7.169], [-5.37, 0.775, 7.169], [-2.014, -0.388, 7.169], [-8.727, 1.938, 7.169], [-4.699, -2.713, 7.169], [-3.356, 6.589, 7.169], [-6.042, 4.263, 7.169]]}}, {"contact_thickness": "2 layers", "contact_strains": [0.0117, 0.0117], "area_A2": 182.65, "weight": 0.463, "values": {"electron_barrier_eV": 0.901, "hole_barrier_eV": 0.637, "work_function_of_slab_underside_eV": 4.868, "vacuum_level_change_on_adding_sheet_eV": 1.361, "rigid_work_of_separation_J_per_m2": 0.241, "spacing_between_outer_planes_A": 3.606}, "largest_force_eV_per_A": 0.057, "structure_from_learned_potential": {"cell_A": [[-4.028, 13.953, 0.0], [-10.07, -10.465, 0.0], [0.0, 0.0, 34.54]], "symbols": ["Se", "In", "Se", "In", "Se", "Se", "In", "Se", "In", "Se", "Se", "In", "Se", "In", "Se", "Se", "In", "Se", "In", "Se", "Se", "In", "Se", "In", "Se", "Se", "In", "Se", "In", "Se", "Se", "In", "Se", "In", "Se", "Se", "In", "Se", "In", "Se", "Se", "In", "Se", "In", "Se", "Se", "In", "Se", "In", "Se", "Se", "In", "Se", "In", "Se", "Se", "In", "Se", "In", "Se", "Se", "In", "Se", "In", "Se", "Te", "Te", "Te", "Te", "Te", "Te", "Te", "Te", "Te", "Te", "Te", "Te", "Te", "Te", "Te", "Te", "V", "V", "V", "V", "V", "V", "V", "V", "V", "V", "V", "V", "V", "V", "V", "V", "Te", "Te", "Te", "Te", "Te", "Te", "Te", "Te", "Te", "Te", "Te", "Te", "Te", "Te", "Te", "Te", "Te", "Te", "Te", "Te", "Te", "Te", "Te", "Te", "Te", "Te", "Te", "Te", "Te", "Te", "Te", "Te", "V", "V", "V", "V", "V", "V", "V", "V", "V", "V", "V", "V", "V", "V", "V", "V", "Te", "Te", "Te", "Te", "Te", "Te", "Te", "Te", "Te", "Te", "Te", "Te", "Te", "Te", "Te", "Te"], "positions_A": [[-21.96, -3.302, 20.804], [-21.954, -0.984, 22.038], [-21.943, -0.985, 24.545], [-19.929, -2.16, 26.229], [-21.94, -3.323, 27.538], [-23.969, 0.172, 20.797], [-23.956, 2.493, 22.04], [-23.954, 2.495, 24.547], [-21.944, 1.328, 26.238], [-23.959, 0.164, 27.54], [-25.956, 3.665, 20.804], [-25.958, 5.988, 22.044], [-25.964, 5.985, 24.55], [-23.958, 4.816, 26.235], [-25.972, 3.652, 27.539], [-19.932, 0.158, 20.792], [-19.943, 2.476, 22.041], [-19.934, 2.492, 24.548], [-17.917, 1.327, 26.235], [-19.927, 0.162, 27.539], [-21.944, 3.648, 20.793], [-21.952, 5.978, 22.029], [-21.946, 5.983, 24.536], [-19.931, 4.816, 26.233], [-21.943, 3.655, 27.54], [-23.957, 7.162, 20.794], [-23.963, 9.485, 22.027], [-23.956, 9.479, 24.534], [-21.944, 8.304, 26.225], [-23.954, 7.144, 27.536], [-17.921, 3.628, 20.818], [-17.94, 5.967, 22.035], [-17.922, 5.982, 24.542], [-15.903, 4.816, 26.238], [-17.917, 3.653, 27.539], [-19.945, 7.134, 20.782], [-19.938, 9.467, 22.015], [-19.929, 9.472, 24.525], [-17.917, 8.304, 26.229], [-19.931, 7.144, 27.533], [-21.945, 10.635, 20.772], [-21.943, 12.95, 22.025], [-21.941, 12.962, 24.533], [-19.93, 11.791, 26.224], [-21.942, 10.628, 27.53], [-13.884, 3.664, 20.834], [-13.902, 5.997, 22.045], [-13.888, 5.992, 24.551], [-11.874, 4.816, 26.235], [-13.887, 3.653, 27.54], [-15.929, 7.141, 20.812], [-15.916, 9.472, 22.035], [-15.901, 9.475, 24.542], [-13.888, 8.304, 26.237], [-15.905, 7.142, 27.538], [-17.918, 10.626, 20.78], [-17.902, 12.948, 22.031], [-17.907, 12.957, 24.539], [-15.903, 11.792, 26.233], [-17.919, 10.628, 27.534], [-19.911, 14.109, 20.803], [-19.927, 16.431, 22.048], [-19.928, 16.445, 24.552], [-17.917, 15.279, 26.236], [-19.93, 14.112, 27.536], [-3.048, 10.466, 17.168], [-5.55, 7.852, 17.202], [-2.011, 6.968, 17.189], [-8.064, 5.216, 17.2], [-4.514, 4.358, 17.184], [-0.991, 3.47, 17.147], [-10.598, 2.596, 17.17], [-7.048, 1.742, 17.19], [-3.514, 0.884, 17.146], [-0.016, -0.009, 17.125], [-9.578, -0.879, 17.193], [-6.043, -1.733, 17.184], [-2.534, -2.596, 17.158], [-8.558, -4.377, 17.186], [-5.047, -5.236, 17.196], [-7.562, -7.88, 17.163], [-3.532, 8.414, 15.506], [-6.047, 5.807, 15.521], [-2.513, 4.94, 15.489], [-8.565, 3.182, 15.507], [-5.045, 2.328, 15.489], [-1.514, 1.45, 15.444], [-11.085, 0.557, 15.49], [-7.564, -0.297, 15.504], [-4.046, -1.163, 15.473], [-4.546, 11.901, 15.458], [-10.068, -2.917, 15.504], [-6.549, -3.783, 15.506], [-7.062, 9.292, 15.507], [-9.052, -6.403, 15.476], [-9.565, 6.672, 15.508], [-12.083, 4.049, 15.461], [-11.586, -1.472, 13.816], [-4.037, 6.39, 13.821], [-10.567, -4.941, 13.807], [-6.552, 3.783, 13.821], [-3.03, 2.917, 13.792], [-9.556, -8.434, 13.78], [-9.066, 1.153, 13.816], [-5.556, 0.295, 13.806], [-2.029, -0.591, 13.777], [-12.587, 2.011, 13.788], [-8.058, -2.331, 13.821], [-4.542, -3.209, 13.812], [-5.049, 9.858, 13.807], [-7.035, -5.819, 13.813], [-7.553, 7.256, 13.827], [-10.057, 4.641, 13.809], [-3.021, 10.465, 10.374], [-5.538, 7.848, 10.374], [-2.014, 6.976, 10.374], [-8.056, 5.232, 10.374], [-4.531, 4.36, 10.374], [-1.007, 3.488, 10.374], [-10.573, 2.616, 10.374], [-7.049, 1.744, 10.374], [-3.524, 0.872, 10.374], [0.0, 0.0, 10.374], [-9.566, -0.872, 10.374], [-6.042, -1.744, 10.374], [-2.517, -2.616, 10.374], [-8.559, -4.36, 10.374], [-5.035, -5.232, 10.374], [-7.552, -7.848, 10.374], [-3.524, 8.43, 8.692], [-6.042, 5.814, 8.692], [-2.517, 4.942, 8.692], [-8.559, 3.198, 8.692], [-5.035, 2.326, 8.692], [-1.51, 1.453, 8.692], [-11.076, 0.581, 8.692], [-7.552, -0.291, 8.692], [-4.028, -1.163, 8.692], [-4.531, 11.918, 8.692], [-10.07, -2.907, 8.692], [-6.545, -3.779, 8.692], [-7.049, 9.302, 8.692], [-9.063, -6.395, 8.692], [-9.566, 6.686, 8.692], [-12.084, 4.07, 8.692], [-11.58, -1.453, 7.0], [-4.028, 6.395, 7.0], [-10.573, -4.942, 7.0], [-6.545, 3.779, 7.0], [-3.021, 2.907, 7.0], [-9.566, -8.43, 7.0], [-9.063, 1.163, 7.0], [-5.538, 0.291, 7.0], [-2.014, -0.581, 7.0], [-12.587, 2.035, 7.0], [-8.056, -2.326, 7.0], [-4.531, -3.198, 7.0], [-5.035, 9.883, 7.0], [-7.049, -5.814, 7.0], [-7.552, 7.267, 7.0], [-10.07, 4.651, 7.0]]}, "structure_after_dft": {"cell_A": [[-4.028, 13.953, 0.0], [-10.07, -10.465, 0.0], [0.0, 0.0, 34.54]], "symbols": ["Se", "In", "Se", "In", "Se", "Se", "In", "Se", "In", "Se", "Se", "In", "Se", "In", "Se", "Se", "In", "Se", "In", "Se", "Se", "In", "Se", "In", "Se", "Se", "In", "Se", "In", "Se", "Se", "In", "Se", "In", "Se", "Se", "In", "Se", "In", "Se", "Se", "In", "Se", "In", "Se", "Se", "In", "Se", "In", "Se", "Se", "In", "Se", "In", "Se", "Se", "In", "Se", "In", "Se", "Se", "In", "Se", "In", "Se", "Te", "Te", "Te", "Te", "Te", "Te", "Te", "Te", "Te", "Te", "Te", "Te", "Te", "Te", "Te", "Te", "V", "V", "V", "V", "V", "V", "V", "V", "V", "V", "V", "V", "V", "V", "V", "V", "Te", "Te", "Te", "Te", "Te", "Te", "Te", "Te", "Te", "Te", "Te", "Te", "Te", "Te", "Te", "Te", "Te", "Te", "Te", "Te", "Te", "Te", "Te", "Te", "Te", "Te", "Te", "Te", "Te", "Te", "Te", "Te", "V", "V", "V", "V", "V", "V", "V", "V", "V", "V", "V", "V", "V", "V", "V", "V", "Te", "Te", "Te", "Te", "Te", "Te", "Te", "Te", "Te", "Te", "Te", "Te", "Te", "Te", "Te", "Te"], "positions_A": [[-21.95, -3.291, 20.753], [-21.941, -0.98, 22.011], [-21.938, -0.976, 24.52], [-19.919, -2.149, 26.177], [-21.924, -3.311, 27.507], [-23.959, 0.19, 20.777], [-23.937, 2.506, 22.034], [-23.941, 2.504, 24.541], [-21.93, 1.343, 26.222], [-23.946, 0.176, 27.528], [-25.932, 3.684, 20.787], [-25.95, 6.016, 22.016], [-25.957, 5.996, 24.523], [-23.945, 4.832, 26.213], [-25.964, 3.671, 27.519], [-19.923, 0.171, 20.76], [-19.926, 2.482, 22.027], [-19.924, 2.502, 24.535], [-17.905, 1.34, 26.198], [-19.911, 0.167, 27.511], [-21.93, 3.658, 20.775], [-21.938, 5.991, 22.009], [-21.934, 5.987, 24.518], [-19.916, 4.832, 26.218], [-21.93, 3.672, 27.53], [-23.939, 7.177, 20.763], [-23.946, 9.51, 21.985], [-23.95, 9.488, 24.494], [-21.931, 8.32, 26.175], [-23.941, 7.167, 27.505], [-17.91, 3.644, 20.801], [-17.926, 5.98, 22.027], [-17.912, 5.987, 24.534], [-15.889, 4.829, 26.213], [-17.902, 3.661, 27.521], [-19.928, 7.141, 20.757], [-19.924, 9.481, 21.982], [-19.915, 9.477, 24.492], [-17.903, 8.318, 26.203], [-19.924, 7.167, 27.51], [-21.927, 10.652, 20.724], [-21.919, 12.969, 21.983], [-21.929, 12.973, 24.492], [-19.919, 11.807, 26.17], [-21.93, 10.645, 27.486], [-13.871, 3.677, 20.767], [-13.881, 6.0, 22.013], [-13.881, 5.996, 24.522], [-11.866, 4.829, 26.195], [-13.874, 3.666, 27.518], [-15.919, 7.156, 20.798], [-15.9, 9.489, 22.024], [-15.889, 9.483, 24.531], [-13.874, 8.318, 26.21], [-15.891, 7.156, 27.52], [-17.898, 10.645, 20.755], [-17.891, 12.972, 22.002], [-17.893, 12.969, 24.511], [-15.889, 11.806, 26.215], [-17.916, 10.647, 27.507], [-19.894, 14.13, 20.747], [-19.902, 16.447, 22.014], [-19.914, 16.456, 24.522], [-17.908, 15.295, 26.201], [-19.92, 14.123, 27.503], [-2.975, 10.361, 17.222], [-5.498, 7.797, 17.213], [-1.979, 6.94, 17.221], [-7.986, 5.182, 17.219], [-4.475, 4.352, 17.191], [-0.996, 3.524, 17.148], [-10.495, 2.514, 17.208], [-7.015, 1.735, 17.211], [-3.55, 0.928, 17.153], [-0.01, 0.001, 16.921], [-9.558, -0.91, 17.247], [-6.07, -1.709, 17.211], [-2.505, -2.579, 17.023], [-8.546, -4.344, 17.206], [-5.029, -5.247, 17.136], [-7.561, -7.901, 17.04], [-3.478, 8.304, 15.482], [-5.945, 5.753, 15.486], [-2.512, 5.022, 15.438], [-8.437, 3.156, 15.485], [-5.088, 2.39, 15.446], [-1.693, 1.663, 15.399], [-11.031, 0.448, 15.478], [-7.652, -0.261, 15.481], [-4.224, -1.031, 15.441], [-4.339, 11.678, 15.454], [-10.099, -2.859, 15.474], [-6.611, -3.684, 15.47], [-6.978, 9.177, 15.504], [-9.125, -6.22, 15.428], [-9.431, 6.574, 15.508], [-11.838, 3.853, 15.46], [-11.575, -1.493, 13.756], [-4.025, 6.39, 13.734], [-10.578, -4.889, 13.731], [-6.541, 3.796, 13.741], [-3.081, 2.986, 13.696], [-9.518, -8.465, 13.933], [-9.065, 1.152, 13.777], [-5.612, 0.338, 13.747], [-1.987, -0.608, 13.948], [-12.514, 1.943, 13.743], [-8.075, -2.302, 13.779], [-4.518, -3.193, 13.867], [-5.009, 9.793, 13.766], [-7.007, -5.819, 13.863], [-7.515, 7.228, 13.789], [-9.986, 4.612, 13.764], [-3.021, 10.465, 10.442], [-5.538, 7.848, 10.442], [-2.014, 6.976, 10.442], [-8.056, 5.232, 10.442], [-4.531, 4.36, 10.442], [-1.007, 3.488, 10.442], [-10.573, 2.616, 10.442], [-7.049, 1.744, 10.442], [-3.524, 0.872, 10.442], [0.0, 0.0, 10.442], [-9.566, -0.872, 10.442], [-6.042, -1.744, 10.442], [-2.517, -2.616, 10.442], [-8.559, -4.36, 10.442], [-5.035, -5.232, 10.442], [-7.552, -7.848, 10.442], [-3.524, 8.43, 8.769], [-6.042, 5.814, 8.769], [-2.517, 4.942, 8.769], [-8.559, 3.198, 8.769], [-5.035, 2.326, 8.769], [-1.51, 1.453, 8.769], [-11.076, 0.581, 8.769], [-7.552, -0.291, 8.769], [-4.028, -1.163, 8.769], [-4.531, 11.918, 8.769], [-10.07, -2.907, 8.769], [-6.545, -3.779, 8.769], [-7.049, 9.302, 8.769], [-9.063, -6.395, 8.769], [-9.566, 6.686, 8.769], [-12.084, 4.07, 8.769], [-11.58, -1.453, 7.067], [-4.028, 6.395, 7.067], [-10.573, -4.942, 7.067], [-6.545, 3.779, 7.067], [-3.021, 2.907, 7.067], [-9.566, -8.43, 7.067], [-9.063, 1.163, 7.067], [-5.538, 0.291, 7.067], [-2.014, -0.581, 7.067], [-12.587, 2.035, 7.067], [-8.056, -2.326, 7.067], [-4.531, -3.198, 7.067], [-5.035, 9.883, 7.067], [-7.049, -5.814, 7.067], [-7.552, 7.267, 7.067], [-10.07, 4.651, 7.067]]}}], "notes_on_the_results": {"notes": ["in the second cell, the contact's top layer has distorted, by up to 0.31 Å, as in a charge density wave that fits this cell or by the sheet's pull, while the slab's bottom was held flat, so the barriers and the step in the vacuum level include any change that this makes in the contact", "the sheet is polar, so its ionisation energy and affinity are those of the side that faces the contact; on the free sheet's far side the vacuum level differs from that side's by +1.36 eV, in r²SCAN"]}, "run_times": ["starting structure from the learned potential PET-MAD, 2 runs (89 to 161 atoms): 43 to 51 s each on 16 vCPUs (AMD EPYC).", "r²SCAN+rVV10 relaxation in our DFT code (89 atoms): 952 s on 16 vCPUs (AMD EPYC).", "r²SCAN+rVV10 single point in our DFT code, 2 runs (89 to 161 atoms): 232 to 280 s each on 60 vCPUs (Intel Xeon).", "r²SCAN+rVV10 single points on the whole and its two parts in our DFT code (89 atoms): 328 s on 16 vCPUs (AMD EPYC).", "r²SCAN+rVV10 relaxation in our DFT code, 2 runs (161 atoms): 5,603 to 6,116 s each on 60 vCPUs (AMD EPYC, Intel Xeon).", "r²SCAN+rVV10 single points on the whole and its two parts in our DFT code (161 atoms): 634 s on 60 vCPUs (Intel Xeon)."]}